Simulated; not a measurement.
{"series": "NH at the O vacancy of amorphous InGaZnO₄ in a stack of amorphous Al₂O₃ on amorphous InGaZnO₄, by its depth at interface 1, amorphous InGaZnO₄ under amorphous Al₂O₃", "what_changes": "its depth, and with it the local bonds and strain, which differ from site to site", "about": "These values are gathered from the members' own records, and the series may have further members that aren't given here. A pair of members is compared in the methods that have both. The methods disagree on it if two put it in opposite orders, each by more than any stated margin, and it's otherwise too close to tell if one is within that margin. Signs are counted likewise. A percentage is null where the mean size is within the margin. Agreement between methods doesn't show that they're right.", "quantities": [{"quantity": "the binding energy against the free atoms or radicals, in eV, with the Fermi level at mid-gap in amorphous InGaZnO₄", "methods_and_checks": ["Plane-wave PAW DFT, with waves that fade out about a cutoff of 510 eV and end at 561, the one k-point (¼, ¼, ¼) and 0.01 eV of Gaussian smearing. The meta-GGA r²SCAN and the screened hybrid HSE06 each relaxed all the atoms, at a fixed lattice. The learned potential PET-MAD proposed the forms. Each defect is in its lowest held charge, and a group such as OH is whole unless a note says otherwise. A layer's band edges are calculated apart, in the same functional on a k-mesh, and lined up by the potential at its inner atoms. They are the bulk material's, and lack a thin layer's confinement, though a monolayer's are those of the lone sheet. A crystal's have r²SCAN's shift from spin–orbit coupling, which nothing else has, and a glass's lie in the tails of its bands. Against 10 measured activation energies of H₂'s reaction with dangling bonds and of the H's loss, with zero-point terms, HSE06 was 0.35 eV off on average (16% of their size). That missed our marks, but beat predicting no change between like cases. The others' mean misses were: HISS 0.36 eV (17%), r²SCAN 0.39 eV (18%). At the Si and Ge of a channel, its barriers counted from H₂ in the gas were on average 0.33 eV too low (21%), and its energies to free an H atom 0.48 eV too high (18%). Some of the measured barriers count from H₂ dissolved in the oxide, which could move that first error by 0.1 eV (6%) either way. Those are all in Si, SiGe, SiC or SiO₂, and no other material's, passivant's or step's energy was checked. r²SCAN's anharmonic X–H stretches were on average 2.6% from 12 measured ones, some of them on free surfaces. That failed our check, as it did no better between like cases than predicting no change. Against 10 measured levels of dangling bonds at Si and SiC under SiO₂, HSE06 was 0.58 eV off on average (28% of the gap). That failed our check, as it did no better between like cases than predicting no change. On Si its +1/0 levels were on average 0.31 eV too low (28%), and its 0/−1 levels 0.13 eV too high (12%). On SiC those of a C adatom over a second-layer C, which may not be the measured centre, were 2.01 eV too high (62%). Against 46 measured levels of main-group defects in bulk crystals, placed in the middle of such stacks' channels, HSE06 gave a value for 43, and was 0.13 eV off on average (7% of the gap). That missed our marks, but beat predicting no change between like cases. Against 24 measured levels of transition metals placed likewise, HSE06 was 0.18 eV off on average (13% of the gap). That passed our check. Against 9 measured levels in insulators, which are less surely assigned, HSE06 gave a value for 7, and was 0.54 eV off on average (8% of the insulator's calculated gap), mostly too low. That missed our marks, but beat predicting no change between like cases. Against 36 measured valence offsets at insulators, HSE06 was 0.73 eV off on average (36% of their size), mostly too low. That missed our marks, but beat predicting no change between like cases. HSE06's isotropic hyperfine couplings were a median of 22% from 9 measured ones. That missed our marks, but beat predicting no change between like cases. For amorphous Al₂O₃ on amorphous InGaZnO₄, the HSE06 barrier for holes from amorphous InGaZnO₄ into amorphous Al₂O₃, as a mean over its interfaces, is 1.21 eV (127%) under one laboratory's measurement, and has the opposite sign, so which side's band edge is the higher is probably wrong here."], "members": [{"member": "at a depth of 0.2 Å (O216, which was bonded to one Al, one Ga and one Zn)", "note": "At mid-gap HSE06 has the charge +2 when bare, and +4 with the passivant. In HSE06's charge +6 the group has come apart, as H272 has left it. In HSE06's charge +5 the group has come apart, as H272 has left it. In HSE06's charge +3 the group has come apart, as H272 has left it. In HSE06's charge +2 the passivated vacancy has moved or spread, by the test that the bare one has. Such a charge's energies and levels include that rearrangement. Bare: In r²SCAN charge +2 lies 0.15 eV lower, by its relaxation alone, once the defect has moved to a site nearby, which isn't counted here. With the passivant: In HSE06 these atoms have left their sites in the clean stack, by up to 2.5 Å: in charge +6 and +5, N271 and O266; in charge +4, N271 and Zn44; in charge +3, O266; in charge +2, N271 and O246. The energies and levels of such a charge include that rearrangement. With the passivant: In HSE06 the far atoms' potential fits the model of charge +6 and +5 poorly, so its correction is less sure. "}, {"member": "at a depth of 1.5 Å (O117, which was bonded to two In and one Ga)", "note": "At mid-gap HSE06 has the charge +2 when bare, and +2 with the passivant. In HSE06's charge +6 the group has come apart, as H272 has left it. In HSE06's charge +5 the group has come apart, as H272 has left it. In HSE06's charge +4 the passivant has left the vacancy's neighbours, and bonds only to O106 and O70. The vacancy has itself moved or spread, so that charge's energies and levels include a rearrangement, which the bare defect's may lack. Bare: In r²SCAN charge +2 lies 1.22 eV lower, by its relaxation alone, once the defect has moved to a site nearby, which isn't counted here. With the passivant: In HSE06 these atoms have left their sites in the clean stack, by up to 1.8 Å: in charge +6 and +5, O70 and O245; in charge +4, O130. The energies and levels of such a charge include that rearrangement. With the passivant: In charge +2 the atoms ended in different forms in HSE06 and r²SCAN, so part of their difference is one of structure. With the passivant: In HSE06's charge +6 and +5 the stack has rebonded well beyond the defect, and an atom over 5 Å away has moved by over 1 Å. Its energy and levels include that rearrangement. With the passivant: In HSE06 the far atoms' potential fits the model of charge +6 and +5 poorly, so its correction is less sure.", "HSE06": 3.09, "HISS": 3.45, "r²SCAN": 3.01}, {"member": "at a depth of 2.4 Å (O74, which was bonded to two Ga and one Zn)", "note": "At mid-gap HSE06 has the charge +2 when bare, and +5 with the passivant. In HSE06's charge +6 the group has come apart, as H272 has left it. In HSE06's charge +5 the group has come apart, as H272 has left it. In HSE06's charge +4 the group has come apart, as H272 has left it. Bare: In r²SCAN charge +2 lies 0.78 eV lower, by its relaxation alone, once the defect has moved to a site nearby, which isn't counted here. With the passivant: In HSE06 these atoms have left their sites in the clean stack, by up to 2.9 Å: in charge +6, In40, Zn60, O138 and O268; in charge +5, In40, Zn60 and O138; in charge +4, Zn60 and O138. The energies and levels of such a charge include that rearrangement. With the passivant: In HSE06's charge +6, +5 and +4 the stack has rebonded well beyond the defect, and an atom over 5 Å away has moved by over 1 Å. Its energy and levels include that rearrangement. With the passivant: In HSE06 the far atoms' potential fits the model of charge +6, +5 and +4 poorly, so its correction is less sure. ", "r²SCAN": 3.14}, {"member": "at a depth of 6.4 Å (O75, which was bonded to two In and two Zn)", "note": "At mid-gap HSE06 has the charge +2 when bare, and +4 with the passivant. In HSE06's charge +6 the group has come apart, as H272 has left it. In HSE06's charge +5 the group has come apart, as H272 has left it. In HSE06's charge +4 the group has come apart, as H272 has left it. In HSE06's charge +3 the group has come apart, as H272 has left it. In HSE06's charge +2 the group has come apart, as H272 has left it. In HSE06's charge +6 the passivated vacancy has moved or spread, by the test that the bare one has. Such a charge's energies and levels include that rearrangement. Bare: In HSE06's charge +2 every held start rebonded, so that the defect left the site at which it was made, or spread into the glass. A level to a charge that stayed includes that rearrangement, which needn't be undone when the carrier returns. With the passivant: In HSE06 these atoms have left their sites in the clean stack, by up to 2.3 Å: in charge +6, N271, Ga17, Zn53, Zn60 and O242; in charge +5, N271, Ga17, Zn53 and Zn60; in charge +4, +3 and +2, Ga17, Zn53 and Zn60. The energies and levels of such a charge include that rearrangement. With the passivant: In charge +3 and +2 the atoms ended in different forms in HSE06 and r²SCAN, so part of their difference is one of structure. With the passivant: In HSE06's charge +6, +5, +4, +3 and +2 the stack has rebonded well beyond the defect, and an atom over 5 Å away has moved by over 1 Å. Its energy and levels include that rearrangement. With the passivant: In HSE06 the far atoms' potential fits the model of charge +6 poorly, so its correction is less sure. "}]}, {"quantity": "the energy that passivation takes up, in eV, with atoms exchanged with their elements and the Fermi level at mid-gap in amorphous InGaZnO₄", "methods_and_checks": ["Plane-wave PAW DFT, with waves that fade out about a cutoff of 510 eV and end at 561, the one k-point (¼, ¼, ¼) and 0.01 eV of Gaussian smearing. The meta-GGA r²SCAN and the screened hybrid HSE06 each relaxed all the atoms, at a fixed lattice. The learned potential PET-MAD proposed the forms. Each defect is in its lowest held charge, and a group such as OH is whole unless a note says otherwise. A layer's band edges are calculated apart, in the same functional on a k-mesh, and lined up by the potential at its inner atoms. They are the bulk material's, and lack a thin layer's confinement, though a monolayer's are those of the lone sheet. A crystal's have r²SCAN's shift from spin–orbit coupling, which nothing else has, and a glass's lie in the tails of its bands. Against 10 measured activation energies of H₂'s reaction with dangling bonds and of the H's loss, with zero-point terms, HSE06 was 0.35 eV off on average (16% of their size). That missed our marks, but beat predicting no change between like cases. The others' mean misses were: HISS 0.36 eV (17%), r²SCAN 0.39 eV (18%). At the Si and Ge of a channel, its barriers counted from H₂ in the gas were on average 0.33 eV too low (21%), and its energies to free an H atom 0.48 eV too high (18%). Some of the measured barriers count from H₂ dissolved in the oxide, which could move that first error by 0.1 eV (6%) either way. Those are all in Si, SiGe, SiC or SiO₂, and no other material's, passivant's or step's energy was checked. r²SCAN's anharmonic X–H stretches were on average 2.6% from 12 measured ones, some of them on free surfaces. That failed our check, as it did no better between like cases than predicting no change. Against 10 measured levels of dangling bonds at Si and SiC under SiO₂, HSE06 was 0.58 eV off on average (28% of the gap). That failed our check, as it did no better between like cases than predicting no change. On Si its +1/0 levels were on average 0.31 eV too low (28%), and its 0/−1 levels 0.13 eV too high (12%). On SiC those of a C adatom over a second-layer C, which may not be the measured centre, were 2.01 eV too high (62%). Against 46 measured levels of main-group defects in bulk crystals, placed in the middle of such stacks' channels, HSE06 gave a value for 43, and was 0.13 eV off on average (7% of the gap). That missed our marks, but beat predicting no change between like cases. Against 24 measured levels of transition metals placed likewise, HSE06 was 0.18 eV off on average (13% of the gap). That passed our check. Against 9 measured levels in insulators, which are less surely assigned, HSE06 gave a value for 7, and was 0.54 eV off on average (8% of the insulator's calculated gap), mostly too low. That missed our marks, but beat predicting no change between like cases. Against 36 measured valence offsets at insulators, HSE06 was 0.73 eV off on average (36% of their size), mostly too low. That missed our marks, but beat predicting no change between like cases. HSE06's isotropic hyperfine couplings were a median of 22% from 9 measured ones. That missed our marks, but beat predicting no change between like cases. For amorphous Al₂O₃ on amorphous InGaZnO₄, the HSE06 barrier for holes from amorphous InGaZnO₄ into amorphous Al₂O₃, as a mean over its interfaces, is 1.21 eV (127%) under one laboratory's measurement, and has the opposite sign, so which side's band edge is the higher is probably wrong here."], "members": [{"member": "at a depth of 0.2 Å (O216, which was bonded to one Al, one Ga and one Zn)", "note": "At mid-gap HSE06 has the charge +2 when bare, and +4 with the passivant. In HSE06's charge +6 the group has come apart, as H272 has left it. In HSE06's charge +5 the group has come apart, as H272 has left it. In HSE06's charge +3 the group has come apart, as H272 has left it. In HSE06's charge +2 the passivated vacancy has moved or spread, by the test that the bare one has. Such a charge's energies and levels include that rearrangement. Bare: In r²SCAN charge +2 lies 0.15 eV lower, by its relaxation alone, once the defect has moved to a site nearby, which isn't counted here. With the passivant: In HSE06 these atoms have left their sites in the clean stack, by up to 2.5 Å: in charge +6 and +5, N271 and O266; in charge +4, N271 and Zn44; in charge +3, O266; in charge +2, N271 and O246. The energies and levels of such a charge include that rearrangement. With the passivant: In HSE06 the far atoms' potential fits the model of charge +6 and +5 poorly, so its correction is less sure. "}, {"member": "at a depth of 1.5 Å (O117, which was bonded to two In and one Ga)", "note": "At mid-gap HSE06 has the charge +2 when bare, and +2 with the passivant. In HSE06's charge +6 the group has come apart, as H272 has left it. In HSE06's charge +5 the group has come apart, as H272 has left it. In HSE06's charge +4 the passivant has left the vacancy's neighbours, and bonds only to O106 and O70. The vacancy has itself moved or spread, so that charge's energies and levels include a rearrangement, which the bare defect's may lack. Bare: In r²SCAN charge +2 lies 1.22 eV lower, by its relaxation alone, once the defect has moved to a site nearby, which isn't counted here. With the passivant: In HSE06 these atoms have left their sites in the clean stack, by up to 1.8 Å: in charge +6 and +5, O70 and O245; in charge +4, O130. The energies and levels of such a charge include that rearrangement. With the passivant: In charge +2 the atoms ended in different forms in HSE06 and r²SCAN, so part of their difference is one of structure. With the passivant: In HSE06's charge +6 and +5 the stack has rebonded well beyond the defect, and an atom over 5 Å away has moved by over 1 Å. Its energy and levels include that rearrangement. With the passivant: In HSE06 the far atoms' potential fits the model of charge +6 and +5 poorly, so its correction is less sure.", "HISS": -0.14}, {"member": "at a depth of 2.4 Å (O74, which was bonded to two Ga and one Zn)", "note": "At mid-gap HSE06 has the charge +2 when bare, and +5 with the passivant. In HSE06's charge +6 the group has come apart, as H272 has left it. In HSE06's charge +5 the group has come apart, as H272 has left it. In HSE06's charge +4 the group has come apart, as H272 has left it. Bare: In r²SCAN charge +2 lies 0.78 eV lower, by its relaxation alone, once the defect has moved to a site nearby, which isn't counted here. With the passivant: In HSE06 these atoms have left their sites in the clean stack, by up to 2.9 Å: in charge +6, In40, Zn60, O138 and O268; in charge +5, In40, Zn60 and O138; in charge +4, Zn60 and O138. The energies and levels of such a charge include that rearrangement. With the passivant: In HSE06's charge +6, +5 and +4 the stack has rebonded well beyond the defect, and an atom over 5 Å away has moved by over 1 Å. Its energy and levels include that rearrangement. With the passivant: In HSE06 the far atoms' potential fits the model of charge +6, +5 and +4 poorly, so its correction is less sure. "}, {"member": "at a depth of 6.4 Å (O75, which was bonded to two In and two Zn)", "note": "At mid-gap HSE06 has the charge +2 when bare, and +4 with the passivant. In HSE06's charge +6 the group has come apart, as H272 has left it. In HSE06's charge +5 the group has come apart, as H272 has left it. In HSE06's charge +4 the group has come apart, as H272 has left it. In HSE06's charge +3 the group has come apart, as H272 has left it. In HSE06's charge +2 the group has come apart, as H272 has left it. In HSE06's charge +6 the passivated vacancy has moved or spread, by the test that the bare one has. Such a charge's energies and levels include that rearrangement. Bare: In HSE06's charge +2 every held start rebonded, so that the defect left the site at which it was made, or spread into the glass. A level to a charge that stayed includes that rearrangement, which needn't be undone when the carrier returns. With the passivant: In HSE06 these atoms have left their sites in the clean stack, by up to 2.3 Å: in charge +6, N271, Ga17, Zn53, Zn60 and O242; in charge +5, N271, Ga17, Zn53 and Zn60; in charge +4, +3 and +2, Ga17, Zn53 and Zn60. The energies and levels of such a charge include that rearrangement. With the passivant: In charge +3 and +2 the atoms ended in different forms in HSE06 and r²SCAN, so part of their difference is one of structure. With the passivant: In HSE06's charge +6, +5, +4, +3 and +2 the stack has rebonded well beyond the defect, and an atom over 5 Å away has moved by over 1 Å. Its energy and levels include that rearrangement. With the passivant: In HSE06 the far atoms' potential fits the model of charge +6 poorly, so its correction is less sure. "}]}, {"quantity": "the level +6/+5 with the passivant, in eV over the valence edge of amorphous InGaZnO₄"}, {"quantity": "the level +5/+4 with the passivant, in eV over the valence edge of amorphous InGaZnO₄"}, {"quantity": "the level +4/+3 with the passivant, in eV over the valence edge of amorphous InGaZnO₄"}, {"quantity": "the level +4/+2 with the passivant, in eV over the valence edge of amorphous InGaZnO₄"}, {"quantity": "the level +3/+2 with the passivant, in eV over the valence edge of amorphous InGaZnO₄"}, {"quantity": "the level +2/+1 with the passivant, in eV over the valence edge of amorphous InGaZnO₄"}, {"quantity": "the level +2/0 with the passivant, in eV over the valence edge of amorphous InGaZnO₄"}, {"quantity": "the level +1/0 with the passivant, in eV over the valence edge of amorphous InGaZnO₄"}]}